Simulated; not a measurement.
{"material": "amorphous Co₅₆Hf₁₈P₁₄Fe₁₂", "nominal_atomic_percent": {"Co": 56.0, "Fe": 12.0, "Hf": 18.0, "P": 14.0}, "how_its_cells_were_made": "The learned potential PET-OMat-S 1.0 cooled 4 melts of about 100 atoms (starting temperature 2000 to 2200 K) at 22 to 24 K/ps, with its pressure corrected to DFT's, to 45% of their starting temperature, and then to 300 K in a few ps. VASP, in r²SCAN at one k-point, with collinear spin from a ferromagnetic start, then relaxed each glass's atoms and volume at 0 K. So fast a quench leaves more disorder than a real glass has, and the composition may really crystallise or unmix.", "cell": "Number 1 of 3. One cell's values scatter about the glass's.", "atoms_in_the_cell": {"Co": 56, "Fe": 12, "Hf": 18, "P": 14}, "structure": {"method": "A learned potential's quench, relaxed in r²SCAN by VASP.", "cubic_cell_side_angstrom": 10.837, "positions_angstrom": {"Co": [[9.49, 1.39, 5.62], [0.51, 0.39, 3.94], [4.91, 0.87, 8.51], [9.69, 2.23, 0.04], [9.09, 3.73, 8.85], [8.36, 5.43, 6.97], [8.81, 6.19, 9.18], [7.74, 4.45, 10.64], [4.43, 8.69, 4.6], [9.29, 1.35, 8.26], [7.18, 7.63, 7.87], [5.93, 10.52, 4.74], [0.9, 8.99, 7.52], [6.55, 5.23, 8.7], [9.31, 10.18, 6.94], [6.65, 3.8, 6.17], [0.68, 7.14, 4.12], [6.69, 0.7, 2.68], [2.62, 7.22, 8.9], [5.3, 9.48, 7.43], [0.73, 0.88, 1.65], [4.25, 5.17, 9.31], [4.01, 8.42, 10.83], [0.92, 0.28, 6.23], [1.25, 8.53, 10.66], [0.38, 6.87, 9.12], [4.02, 4.4, 5.03], [2.31, 1.43, 7.97], [7.63, 5.76, 4.5], [10.58, 9.04, 5.3], [7.15, 10.77, 0.47], [3.47, 8.26, 6.85], [5.13, 2.25, 4.75], [7.01, 4.82, 2.24], [10.46, 6.95, 6.76], [2.77, 10.45, 2.98], [9.69, 5.13, 2.94], [1.33, 4.92, 2.26], [0.2, 6.86, 1.74], [3.0, 5.58, 7.14], [5.44, 3.61, 10.68], [7.39, 10.21, 8.62], [9.14, 7.56, 3.4], [7.11, 2.36, 1.11], [3.32, 4.1, 0.8], [0.18, 2.68, 7.03], [0.54, 2.71, 9.33], [1.39, 0.68, 10.36], [1.42, 2.91, 0.69], [3.46, 5.14, 2.85], [3.12, 2.69, 9.69], [8.64, 6.39, 1.04], [6.81, 8.26, 4.2], [1.93, 4.83, 9.47], [9.69, 3.87, 5.23], [2.51, 2.57, 5.8]], "Fe": [[10.7, 2.89, 2.69], [10.82, 4.94, 7.87], [5.24, 6.57, 3.54], [8.27, 9.2, 1.82], [5.18, 3.2, 2.3], [9.42, 8.34, 8.36], [9.14, 0.85, 1.99], [1.99, 9.14, 4.84], [4.93, 7.43, 8.8], [8.49, 7.71, 5.84], [2.29, 6.33, 0.3], [3.24, 6.69, 4.89]], "Hf": [[5.45, 9.26, 2.04], [2.98, 9.94, 8.95], [7.12, 1.97, 9.48], [5.64, 6.31, 6.29], [7.91, 2.63, 3.91], [0.13, 9.3, 2.35], [9.56, 10.45, 10.31], [4.64, 3.21, 7.48], [3.67, 0.28, 5.95], [2.59, 2.44, 3.23], [1.31, 4.8, 5.02], [7.26, 8.11, 10.39], [2.79, 7.72, 2.47], [10.54, 4.87, 0.01], [6.83, 1.09, 6.56], [5.13, 6.1, 0.74], [8.57, 10.28, 4.25], [4.26, 1.16, 0.59]], "P": [[0.49, 2.34, 4.88], [0.44, 0.26, 8.36], [2.03, 3.66, 7.64], [7.09, 7.14, 2.32], [9.73, 5.99, 4.97], [7.13, 9.36, 6.31], [5.51, 10.11, 9.96], [8.81, 3.62, 1.61], [8.56, 3.03, 6.86], [5.96, 4.38, 4.19], [2.48, 10.0, 0.88], [4.59, 0.74, 3.27], [9.95, 7.8, 10.78], [1.66, 7.18, 6.4]]}}, "density": {"method": "The volume that VASP's r²SCAN gave after the learned potential's quench.", "known_error": "Against 31 measured amorphous metals it was 3% high on average, and its root-mean-square error in a change was 9%.", "g_per_cm3": 9.94}}